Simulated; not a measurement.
{"formula": "Y2Ni4CuAs3", "space_group": "P-4m2", "property": "electric field gradients and quadrupole couplings", "method": {"name": "r²SCAN", "program": "our DFT code", "known_error": "In our tests on 74 crystals, 83 quadrupole couplings of various elements lay typically 10% from the measured ones, and within 25% four times in five, though small ones can be far off."}, "notes": ["The gradients are for atoms at rest. Vzz is the tensor's principal value of largest size. A coupling is the size of eQVzz/h, for the isotope's tabulated quadrupole moment Q (Stone, IAEA, INDC(NDS)-0833, 2021). A site's number counts its element's sites in the structure's order."], "caution": "Some of these results are doubtful; see the notes after them.", "values": {"sites": {"Y": {"Vzz_1e21_V_per_m2": -1.72, "asymmetry": 0.17}, "Ni1": {"Vzz_1e21_V_per_m2": 1.99, "asymmetry": 0.0, "isotope": "61Ni", "quadrupole_coupling_size_MHz": 7.79, "highest_NQR_line_MHz": 3.9}, "Ni2": {"Vzz_1e21_V_per_m2": 0.77, "asymmetry": 0.0, "isotope": "61Ni", "quadrupole_coupling_size_MHz": 3.01, "highest_NQR_line_MHz": 1.51}, "Ni3": {"Vzz_1e21_V_per_m2": -0.41, "asymmetry": 0.08, "isotope": "61Ni", "quadrupole_coupling_size_MHz": 1.59, "highest_NQR_line_MHz": 0.798}, "Cu": {"Vzz_1e21_V_per_m2": 0.96, "asymmetry": 0.0, "Vzz_axis": "along c", "isotope": "63Cu", "quadrupole_coupling_size_MHz": 5.13, "highest_NQR_line_MHz": 2.56}, "As1": {"Vzz_1e21_V_per_m2": -2.91, "asymmetry": 0.0, "isotope": "75As", "quadrupole_coupling_size_MHz": 21.9, "highest_NQR_line_MHz": 11.0}, "As2": {"Vzz_1e21_V_per_m2": -1.47, "asymmetry": 0.28, "isotope": "75As", "quadrupole_coupling_size_MHz": 11.1, "highest_NQR_line_MHz": 5.61}}}, "structure": {"cell": {"a": 4.02, "c": 9.506}, "sites": [["Y", "2g", 0, 0.5, 0.249], ["Ni", "1a", 0, 0, 0], ["Ni", "1b", 0.5, 0.5, 0], ["Ni", "2g", 0, 0.5, 0.6252], ["Cu", "1c", 0.5, 0.5, 0.5], ["As", "1d", 0, 0, 0.5], ["As", "2g", 0, 0.5, 0.8657]], "relaxed_in": "r²SCAN", "starting_structure": "a calculated one from the Alexandria database"}, "ground_state": {"method": "r²SCAN", "program": "our DFT code", "energy_above_hull_meV_per_atom": 34, "magnetic_order": "none"}, "notes_on_the_results": {"notes": ["By Löwdin's projections, Cu's d orbitals hold 9.75 electrons, and dxy + dx²−y² − (dxz + dyz)/2 − dz² is 0.00, with z along the axis of Vzz. These counts move charge from anions to cations, so they compare only between sites with like neighbours, and to about 0.03 electron. A positive imbalance makes Vzz more positive, but uneven p orbitals, which aren't counted, often outweigh it.", "The gradient at Ni1, Ni2 and Ni3 is less sure than the known error says. In our repeats of gradients over 0.3 × 10²¹ V/m² that passed our other checks, our DFT code's and VASP's sizes differed by over a quarter at 17 of 48 sites of Ni and 12 of 44 of Ir, against 4% of all others.", "At Y, Ni1, Ni2, Ni3, As1 and As2, a coarser mesh of k-points may change the gradient by up to a quarter, or by 0.04 × 10²¹ V/m² where it is small."]}, "run_times": {"this_property": ["Our DFT code, r²SCAN single point with electric field gradients (10 atoms, 2,400 k-points): 25 s on 16 vCPUs (AMD EPYC).", "Our DFT code, r²SCAN single point with electric field gradients (10 atoms, 1,210 k-points): 84 s on 4 vCPUs (AMD EPYC).", "Our DFT code, r²SCAN single point (10 atoms, 576 k-points): 49 s on 4 vCPUs (AMD EPYC).", "Together these used 16 vCPU-minutes."]}}